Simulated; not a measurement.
{"formula": "Sr2RhIrSi2", "space_group": "P-4m2", "property": "electric field gradients and quadrupole couplings", "method": {"name": "r²SCAN+rVV10", "program": "dft", "known_error": "These runs use's own PAW data, which differ from the ground state's."}, "notes": ["The gradients are for atoms at rest. Vzz is the tensor's principal value of largest size. A coupling is the size of eQVzz/h, for the isotope's tabulated quadrupole moment Q (Stone, IAEA, INDC(NDS)-0833, 2021).", "Spin–orbit coupling is left out, which can move the gradients at and beside Ir. In our tests it moved some heavy elements' by next to nothing, and Bi's in Bi₂Se₃ by over half."], "caution": "Some of these results are doubtful; see the notes after them.", "structure": {"cell": {"a": 4.077, "c": 8.737}, "sites": [["Sr", "2g", 0, 0.5, 0.3072], ["Rh", "1a", 0, 0, 0], ["Ir", "1b", 0.5, 0.5, 0], ["Si", "2g", 0, 0.5, 0.8597]], "relaxed_in": "r²SCAN+rVV10", "starting_structure": "a calculated one from the Open Quantum Materials Database"}, "values": {"sites": {"Sr": {"Vzz_1e21_V_per_m2": -4.1, "asymmetry": 0.07, "isotope": "87Sr", "quadrupole_coupling_size_MHz": 30.2, "highest_NQR_line_MHz": 5.04}, "Rh": {"Vzz_1e21_V_per_m2": 1.44, "asymmetry": 0.0}, "Ir": {"Vzz_1e21_V_per_m2": 7.33, "asymmetry": 0.0, "Vzz_axis": "along c", "isotope": "191Ir", "quadrupole_coupling_size_MHz": 145, "highest_NQR_line_MHz": 72.4}, "Si": {"Vzz_1e21_V_per_m2": -0.77, "asymmetry": 0.58}}}, "ground_state": {"method": "r²SCAN+rVV10", "program": "dft", "energy_above_hull_meV_per_atom": 0, "magnetic_order": "none"}, "notes_on_the_results": {"notes": ["By Löwdin's projections in the DFT code, Ir's d orbitals hold 8.09 electrons, and dxy + dx²−y² − (dxz + dyz)/2 − dz² is −0.16, with z along the axis of Vzz. These counts move charge from anions to cations, so they compare only between sites with like neighbours, and to about 0.03 electron. A positive imbalance makes Vzz more positive, but uneven p orbitals, which aren't counted, often outweigh it.", "The gradient at Ir is less sure than the known error says.", "At Sr, Rh and Si, a coarser mesh of k-points may change the gradient by up to a quarter, or by 0.04 × 10²¹ V/m² where it is small."]}, "run_times": {"this_property": ["r²SCAN+rVV10 single point with electric field gradients (6 atoms, 2,700 k-points): 42 s on 4 vCPUs (Intel Xeon).", "r²SCAN+rVV10 single point with electric field gradients on a coarser k-mesh as a check (6 atoms, 1,210 k-points): 24 s on 4 vCPUs (Intel Xeon).", "r²SCAN+rVV10 single point (6 atoms, 576 k-points): 24 s on 4 vCPUs (AMD EPYC).", "Together these used 6.0 vCPU-minutes."]}}